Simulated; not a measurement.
{"formula": "AgMn5Cl12", "space_group": "C2/m", "property": "refractive index and optical absorption", "method": {"name": "r²SCAN+U+rVV10 by independent particles, moved to HSE06's gap, without excitons, local fields, phonons or spin–orbit coupling", "program": "dft", "known_error": "We have no test on magnets, and in our tests on 54 other crystals with direct gaps over 1.2 eV, it missed the refractive index measured below the gap by 3% on average."}, "notes": ["HSE06 can hold up moments and open a false gap in a compound that is really a metal, as many with one d electron or a mixed valence are.", "The onsets share the error of HSE06's gap. In our tests on 44 magnetic insulators of 3d metals, HSE06 missed the measured gap, mostly an edge of absorption, by 0.7 eV on average, and was usually too wide.", "The remaining notes are on the crystal's structure and ground state.", "r²SCAN+U+rVV10 can choose the wrong magnetic order, or give one to a crystal that really has none."], "caution": "Some of these results are doubtful; see the notes after them.", "structure": {"cell": {"a": 6.344, "b": 11.185, "c": 11.767, "beta": 80.78}, "sites": [["Ag", "2a", 0, 0, 0], ["Mn", "2d", 0, 0.5, 0.5], ["Mn", "4g", 0, 0.3278, 0], ["Mn", "4h", 0, 0.1671, 0.5], ["Cl", "4i", 0.1304, 0, 0.6195], ["Cl", "4i", 0.2912, 0, 0.1163], ["Cl", "8j", 0.1308, 0.3337, 0.6195], ["Cl", "8j", 0.2173, 0.1741, 0.8754]], "relaxed_in": "r²SCAN+U+rVV10 (U = 1.7 eV on Mn)", "starting_structure": "a calculated one from the Alexandria database"}, "values": {"refractive_index_at_long_wavelengths": 2.24, "electronic_permittivity": 5.04, "refractive_index_at_589_nm": 1.97, "refractive_index_at_589_nm_by_polarisation": {"at 16° from c": 1.9, "at 25° from a": 1.99, "along b": 2.02}, "birefringence_at_long_wavelengths": 0.594, "birefringence_at_589_nm": 0.12, "abbe_number": null, "onset_of_direct_absorption_at_1_per_μm_eV": 1.01, "onset_above_band_gap_eV": 0.03, "onset_of_direct_absorption_at_10_per_μm_eV": 1.04, "direct_absorption_at_589_nm_per_μm": 0.72, "efficiency_of_an_ideal_solar_cell_0.5_μm_thick_by_direct_absorption_percent": 22.9}, "ground_state": {"method": "r²SCAN+U+rVV10", "program": "dft", "energy_above_hull_meV_per_atom": 11, "magnetic_order": "antiferromagnetic"}, "notes_on_the_results": {"notes": ["Every transition is moved up by 0.71 eV, which makes the least direct gap 1.01 eV, as in HSE06. The band gap in HSE06 is 0.98 eV, and without phonons nothing is absorbed between the two. The calculated cell, of 36 atoms, is nearly 6 copies of a smaller one, whose bands it folds together, so the least direct gap here may be an indirect gap of that smaller cell.", "The transition across r²SCAN+U+rVV10's least direct gap is forbidden or nearly so: its Kane energy 2|p|²/m is under 0.01 eV. No transition at that point up to 3.0 eV higher has a mean Kane energy of 1 eV. But absorption is strong just above that gap, so the transition across the least direct gap doesn't describe the edge.", "The polarisations' onsets lie close together: their spread, from where one reaches 1 per μm to where all do, is 0.03 eV.", "Up to 8 eV, the mean ε₂, smoothed by 0.1 eV, has peaks of 6.4 at 1.1 eV, 1.3 at 2.4 eV, 0.73 at 3.4 eV and 0.52 at 5.6 eV.", "Light of 589 nm lies above the direct gap, so the index there is the real part of a complex one, which we haven't tested and which can change fast with the wavelength. The mean index rises by 0.0467 from 656 to 486 nm, for an Abbe number of 20.9, which doesn't count, since the crystal absorbs at or near those wavelengths.", "Sunlight (AM1.5G) offers 49.6 mA/cm² above the band gap of 0.98 eV, of which a film 500 nm thick on a mirror, with no reflection at its front, absorbs 36.7. With only the radiative loss of a perfect absorber with that gap, a film's efficiency would be 22.9%. That is as uncertain as the absorption near the edge.", "The shift exceeds the gap that it corrects, so the strength of the absorption near the edge is uncertain. Where that absorption is strong, the index is uncertain too, even at long wavelengths. In a magnet one shift for all transitions is crude, and those within an ion's own shell, which colour many such crystals, are missing. Local fields would lower the index and the absorption most for light polarised perpendicular to its layers. In our tests on four layered semiconductors, that index less the one within the layers was 0.2 to 0.6 too high, so a large birefringence may be half the real one, and a small one many times too small or of the wrong sign.", "The remaining notes are on the crystal's structure and ground state.", "The crystal's relaxation moved far from the starting structure.", "The crystal has moments on Ag, which has no U, and in our tests on such compounds so narrow a gap in r²SCAN+U+rVV10 was typically a seventh of HSE06's."]}, "run_times": {"this_property": ["HSE06 single point with band energies, 2 runs (36 atoms, 12 k-points, bands at 11 k-points, spin-polarised): 75 to 98 s each on 32 vCPUs.", "PBEsol+U single point, 2 runs (36 atoms, 4 k-points, spin-polarised): 18 to 20 s each on 4 vCPUs (Intel Xeon).", "PBEsol+U search for the lowest filling of the orbitals (36 atoms, 4 k-points, spin-polarised, light settings): 59 s on 4 vCPUs (Intel Xeon).", "r²SCAN+U+rVV10 single point with independent-particle optics (36 atoms, 54 k-points, 381 bands, k·p interpolation between the k-points, spin-polarised): 4.3 min on 16 vCPUs (Intel Xeon).", "r²SCAN+U+rVV10 single point with independent-particle optics (36 atoms, 54 k-points, 1 k-point for the optics, 94 empty bands, spin-polarised): 1.8 min on 16 vCPUs (AMD EPYC).", "Together these used 3.3 vCPU-hours."]}}